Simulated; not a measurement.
{"formula": "YCu2Al9", "space_group": "I4_1/amd", "property": "orbital make-up of the electronic states", "method": {"name": "r²SCAN, with Löwdin's projections of the states", "program": "our DFT code", "known_error": "In our tests on 61 crystals, our DFT code and VASP agreed within 0.05 eV on a centre and 1 point on a share nine times in ten, but another choice of orbitals often changes a share by 10 to 60% of itself, and typically moves a centre by 0.1 eV, or by 0.3 for an early metal's d and 0.7 for a metal's p."}, "notes": ["Our DFT code projects the states on free atoms' orbitals, made orthogonal by Löwdin's method, and our own script averages over energy, so counts and shares are approximate.", "A shell's centre is the mean energy of the middle 80% of its filled states, over all its element's atoms, and its marks are the means around their 10% and 90% points. Its count includes its share of the bonds, so a formally empty shell has one too.", "Energies are from the Fermi level, and states are counted down to −12 eV, or −17 for Y 4d and Al 3p. A shell may have gaps between its marks, so its centre is a mean and needn't be a level. Weight in a distant band can pull a mark far out, and the centre too.", "Densities of states are of both spins, and are converged to about 5%, except beside narrow peaks and in dips. Those at the Fermi level are averaged over about 0.1 eV, so beside a steep edge they take in its tail.", "The rest of the states lies in shells that aren't named, such as most elements' outer s, or in no orbital, as between the atoms. Most metals' empty p shells aren't projected on, so their neighbours' counts and shares take in part of that weight.", "The d shell of Y is wide enough to take in part of the neighbours' states, so its weight in the filled states and at the Fermi level can be too high."], "values": {"filled_shells": {"Y 4d": {"electrons_per_atom": 2.1, "centre_eV": -2.53, "lower_mark_eV": -6.5, "upper_mark_eV": -0.3}, "Cu 3d": {"electrons_per_atom": 9.7, "centre_eV": -4.39, "lower_mark_eV": -5.3, "upper_mark_eV": -3.3}, "Al 3p": {"electrons_per_atom": 2.2, "centre_eV": -4.4, "lower_mark_eV": -8.7, "upper_mark_eV": -1.0}}, "states_at_the_fermi_level_per_eV_per_atom": 0.46, "mean_states_per_eV_per_atom_in_ranges_from_the_fermi_level": {"−1.5 to 0 eV": 0.34, "−0.3 to 0 eV": 0.43, "0 to 0.3 eV": 0.47, "0 to 1.5 eV": 0.44}, "shares_at_the_fermi_level_percent": {"Al 3p": 45, "Y 4d": 17, "Cu 3d": 4, "the rest": 34}, "states_at_the_fermi_level_per_eV_per_atom_of_its_element": {"Y 4d": 0.91, "Cu 3d": 0.12, "Al 3p": 0.27}}, "structure": {"origin_choice": 2, "cell": {"a": 10.61, "c": 6.982}, "sites": [["Y", "4a", 0, 0.75, 0.125], ["Cu", "8d", 0, 0, 0.5], ["Al", "4b", 0, 0.25, 0.375], ["Al", "32i", 0.1223, 0.0503, 0.1829]], "relaxed_in": "r²SCAN", "starting_structure": "a calculated one from the Alexandria database"}, "ground_state": {"method": "r²SCAN", "program": "our DFT code", "energy_above_hull_meV_per_atom": 87, "magnetic_order": "none"}, "notes_on_the_results": {"notes": ["Within 1.5 eV of the Fermi level the density of states, per eV and atom and averaged over about 0.1 eV, is highest (0.48) at +0.25 eV. Within 1.5 eV of the Fermi level it is lowest (0.24) at −1.30 eV."]}, "run_times": {"this_property": ["Our DFT code, r²SCAN single point with density of states (24 atoms, 6×6×6 k-mesh, 11×11×11 k-mesh for the density of states): 41 s on 16 vCPUs (AMD EPYC)."]}}